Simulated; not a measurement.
{"formula": "Ba7Al4Si9", "space_group": "Fmm2", "property": "band gap", "method": {"name": "HSE06, without phonons or spin–orbit coupling", "program": "dft", "known_error": "In our tests HSE06 closed several narrow gaps, of up to 0.3 eV, and an optical one of 0.75 eV. A zero can also be false where the real crystal has a lower symmetry."}, "structure": {"cell": {"a": 10.437, "b": 25.491, "c": 8.472}, "sites": [["Ba", "4a", 0, 0, 0], ["Ba", "8b", 0.25, 0.25, 0.0774], ["Ba", "16e", 0.2248, 0.1015, 0.3308], ["Al", "8c", 0, 0.0631, 0.625], ["Al", "8c", 0, 0.2016, 0.8322], ["Si", "4a", 0, 0, 0.3968], ["Si", "8c", 0, 0.1487, 0.0748], ["Si", "8c", 0, 0.1576, 0.5749], ["Si", "8c", 0, 0.2019, 0.3183], ["Si", "8d", 0.1799, 0, 0.5967]], "relaxed_in": "r²SCAN", "starting_structure": "a guess, made by putting other elements into another crystal's structure, and relaxing or resizing it with learned potentials"}, "values": {"band_gap_eV": 0.0}, "ground_state": {"method": "r²SCAN", "program": "dft", "energy_above_hull_meV_per_atom": 2, "band_gap_eV": 0.0, "magnetic_order": "none"}, "run_times": {"this_property": ["HSE06 single point with band energies (20 atoms, 32 k-points, bands at 8 k-points): 37 s on 32 vCPUs (AMD EPYC)."]}}